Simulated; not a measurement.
{"conductor": "Cu3Al (space group Pmmn)", "space_group": "Pmmn (59)", "shape": "a free-standing (001) film with both faces ending in Al and Cu that, as cut, lies 0.77 Å above the next layer, of Cu", "atoms_in_the_bare_cut's_repeat": "Al2Cu6", "nominal_thickness_nm_at_r²SCAN's_lattice": 0.45, "series": ["The (001) films of Cu3Al (space group Pmmn) with both faces ending in Al and Cu that, as cut, lies 0.77 Å above the next layer, of Cu"], "about": "The ballistic conductance counts the channels that are open along the current, with the atoms at rest. It's the most that this perfect periodic structure could pass, with ideal contacts, and isn't a resistivity: a real line conducts far less once it's longer than a mean free path, and roughness can scatter its surface's states most.", "method": "Plane-wave PAW DFT in VASP, in r²SCAN, PBEsol and RPBE, at 450 eV, with the datasets Al and Cu, about 15 Å of vacuum and no dipole correction. The structure is r²SCAN's, and in PBEsol and RPBE it's scaled evenly to that method's own bulk volume, without being relaxed again. The self-consistent run, which gives the work function, has a Gaussian smearing of 0.06 eV, and k-points that span 60 Å or more. In its fixed potential we took the bands and their slopes at 755 k-points in r²SCAN, on a mesh that is 3 times as fine near the Fermi level. Our own script then continued each level linearly across its cell of that mesh, found the chemical potential at 300 K, and averaged the number of open channels over the electrons' energies. The bulk's values are calculated likewise, along the same direction. The nominal thickness is that of a layer that holds the conductor's atoms at the bulk's mean volume for an atom. The excess energy is at 0 K, over as much of the bulk crystal as its atoms make. 1 fΩ m² is 10⁻¹⁵ Ω m², and one quantum is 77.5 µS.", "structure_found_by": "It's a flat cut through the crystal. It keeps r²SCAN's bulk lattice along its plane, in the shortest repeat. PBEsol relaxed all its atoms, both as cut and from a shaken start with no symmetry. The shaken one ended no lower, to within 5 meV, so r²SCAN then relaxed the other. Longer repeats and other packings weren't searched, so it needn't be the lowest form, and a real film might reconstruct or break up. r²SCAN's relaxation has 0.1 eV of smearing, and k-points that span 40 Å or more. With those it also tried a start with parallel moments and one with mixed signs. No moment of 0.1 μB stayed that lowers the cell by 3 meV, so the final runs start with no spin.", "tests": "Our sums gave free electrons' exact conductance within 1% in one, two and three dimensions, but they can miscount at a node or a small gap, usually upwards, unless the mesh there is very fine. Several metals' bulk conductances are within about 1% of those that a second code, our DFT code, gave by another method, and CoSi's and CuAl2's within 3%. A finer mesh moved most tested bulks' by at most about 1%. In seven films, of Cu, Ru, Mo, NiAl, MoP, CoSi and NbAs, a cutoff of 600 eV, 5 Å more vacuum, denser k-points or a finer mesh for the bands moved r²SCAN's conductance by at most 1.1%, its excess energy by 0.4% and its work function by 0.03 eV (0.7%). ", "lab_check": "The conductance hasn't been checked against measurements. The work functions missed our check, on 24 clean faces of ten elements, in films of 1.5 nm or more, against Derry, Kern and Worth's recommended values (as arXiv:1902.07811 quotes them). On average r²SCAN's were 0.28 eV (5.9%) off, PBEsol's 0.20 eV (4.2%) and RPBE's 0.41 eV (8.7%), mostly too low, where our mark was 5%. Their changes between faces were 38 to 43% off, against a mark of 35%, though about 89% had the right sign.", "results": {"r²SCAN": {"ballistic_conductance_along": {"[100]": {"in_quanta_of_2e2_over_h_per_nm_of_width": 6.63, "per_area_of_the_cross_section_per_fOhm_m2": 1.15, "the_bulk's_per_fOhm_m2": 1.05, "over_the_bulk's": 1.09, "quanta_with_the_chemical_potential_shifted_by_eV": {"-0.2": 6.3, "-0.1": 6.72, "+0.1": 7.03, "+0.2": 7.02}, "conductivity_over_the_bulk's_if_all_states_had_one_lifetime": 0.983}, "[010]": {"in_quanta_of_2e2_over_h_per_nm_of_width": 8.21, "per_area_of_the_cross_section_per_fOhm_m2": 1.42, "the_bulk's_per_fOhm_m2": 0.942, "over_the_bulk's": 1.51, "quanta_with_the_chemical_potential_shifted_by_eV": {"-0.2": 7.56, "-0.1": 7.92, "+0.1": 8.42, "+0.2": 7.99}, "conductivity_over_the_bulk's_if_all_states_had_one_lifetime": 1.64}}, "density_of_states_at_the_chemical_potential_per_eV_and_atom_of_the_conductor": 0.405, "the_bulk's_density_of_states": 0.305, "work_function_eV": 4.66, "excess_energy_eV_per_atom": 0.501, "excess_energy_per_nominal_surface_J_m2": 1.49}, "PBEsol": {"lengths_scaled_by": 0.998, "ballistic_conductance_along": {"[100]": {"in_quanta_of_2e2_over_h_per_nm_of_width": 6.62, "per_area_of_the_cross_section_per_fOhm_m2": 1.15, "the_bulk's_per_fOhm_m2": 1.06, "over_the_bulk's": 1.09, "quanta_with_the_chemical_potential_shifted_by_eV": {"-0.2": 6.41, "-0.1": 6.86, "+0.1": 7.07, "+0.2": 7.19}, "conductivity_over_the_bulk's_if_all_states_had_one_lifetime": 0.993}, "[010]": {"in_quanta_of_2e2_over_h_per_nm_of_width": 8.26, "per_area_of_the_cross_section_per_fOhm_m2": 1.43, "the_bulk's_per_fOhm_m2": 0.96, "over_the_bulk's": 1.49, "quanta_with_the_chemical_potential_shifted_by_eV": {"-0.2": 7.71, "-0.1": 8.03, "+0.1": 8.49, "+0.2": 8.08}, "conductivity_over_the_bulk's_if_all_states_had_one_lifetime": 1.64}}, "density_of_states_at_the_chemical_potential_per_eV_and_atom_of_the_conductor": 0.407, "the_bulk's_density_of_states": 0.322, "work_function_eV": 4.68, "excess_energy_eV_per_atom": 0.519, "excess_energy_per_nominal_surface_J_m2": 1.55}, "RPBE": {"lengths_scaled_by": 1.0232, "ballistic_conductance_along": {"[100]": {"in_quanta_of_2e2_over_h_per_nm_of_width": 6.66, "per_area_of_the_cross_section_per_fOhm_m2": 1.13, "the_bulk's_per_fOhm_m2": 1.01, "over_the_bulk's": 1.11, "quanta_with_the_chemical_potential_shifted_by_eV": {"-0.2": 6.49, "-0.1": 6.75, "+0.1": 7.11, "+0.2": 7.12}, "conductivity_over_the_bulk's_if_all_states_had_one_lifetime": 0.997}, "[010]": {"in_quanta_of_2e2_over_h_per_nm_of_width": 7.87, "per_area_of_the_cross_section_per_fOhm_m2": 1.33, "the_bulk's_per_fOhm_m2": 0.953, "over_the_bulk's": 1.4, "quanta_with_the_chemical_potential_shifted_by_eV": {"-0.2": 7.27, "-0.1": 7.54, "+0.1": 8.24, "+0.2": 7.95}, "conductivity_over_the_bulk's_if_all_states_had_one_lifetime": 1.49}}, "density_of_states_at_the_chemical_potential_per_eV_and_atom_of_the_conductor": 0.433, "the_bulk's_density_of_states": 0.336, "work_function_eV": 4.45, "excess_energy_eV_per_atom": 0.393, "excess_energy_per_nominal_surface_J_m2": 1.12}}, "agreement_on_the_conductance_per_area": {"[100]": {"range_across_methods_as_percent_of_their_mean": 2, "it_is": "above the bulk's in every method"}, "[010]": {"range_across_methods_as_percent_of_their_mean": 7, "it_is": "above the bulk's in every method"}}, "inside_the_film": {"about": "In r²SCAN. The shares of the conductance along [100] weigh each state by its projections on the atoms' spheres, which favour d orbitals.", "layers": 4, "spacings_of_the_top_layers_in_the_bulk_and_here_A": [[0.759, 0.375], [1.469, 1.823], [0.759, 0.375]], "percent_of_the_conductance_by_layer_from_the_top": [["AlCu", 20.7], ["Cu2", 29.3], ["Cu2", 29.3], ["AlCu", 20.7]]}, "structure_in_r²SCAN": {"repeat_A": [[4.1885, 0.0, 0.0], [0.0, 5.1371, 0.0]], "currents'_directions": {"[100]": [1.0, 0.0, 0.0], "[010]": [0.0, 1.0, 0.0]}, "atoms_A": [["Al", 4.188, 5.137, 7.684], ["Cu", 4.188, 2.569, 7.742], ["Cu", 2.094, 3.849, 8.088], ["Cu", 2.094, 6.425, 8.088], ["Cu", 4.188, 3.857, 9.912], ["Cu", 4.188, 6.417, 9.912], ["Cu", 2.094, 5.137, 10.258], ["Al", 2.094, 2.569, 10.316]]}, "run_times": ["r²SCAN relaxation of a bulk crystal, in VASP, 2 runs (8 atoms): 101 to 342 s each on 16 vCPUs (AMD EPYC, Intel Xeon).", "r²SCAN bands of a bulk crystal, in VASP (8 atoms): 1,508 s on 32 vCPUs (AMD EPYC).", "PBEsol relaxation of a bulk crystal, in VASP, 2 runs (8 atoms): 50 to 283 s each on 16 vCPUs (AMD EPYC).", "PBEsol bands of a bulk crystal, in VASP (8 atoms): 558 s on 32 vCPUs (AMD EPYC).", "RPBE relaxation of a bulk crystal, in VASP, 2 runs (8 atoms): 68 to 241 s each on 16 vCPUs (AMD EPYC).", "RPBE bands of a bulk crystal, in VASP (8 atoms): 674 s on 32 vCPUs (AMD EPYC).", "PBEsol relaxation of a film, in VASP, 2 runs (8 atoms): 111 to 286 s each on 16 vCPUs (AMD EPYC, Intel Xeon).", "r²SCAN relaxation of a film, in VASP (8 atoms): 315 s on 16 vCPUs (AMD EPYC).", "r²SCAN single point of a film, in VASP, 2 runs (8 atoms): 254 to 261 s each on 16 vCPUs (AMD EPYC).", "r²SCAN bands of a film, in VASP (8 atoms): 3,069 s on 16 vCPUs (AMD EPYC).", "r²SCAN single point of a bulk crystal, in VASP (8 atoms): 736 s on 16 vCPUs (AMD EPYC).", "PBEsol bands of a film, in VASP (8 atoms): 1,824 s on 16 vCPUs (AMD EPYC).", "PBEsol single point of a bulk crystal, in VASP (8 atoms): 181 s on 16 vCPUs (Intel Xeon).", "RPBE bands of a film, in VASP (8 atoms): 1,817 s on 16 vCPUs (AMD EPYC).", "RPBE single point of a bulk crystal, in VASP (8 atoms): 249 s on 16 vCPUs (AMD EPYC)."]}